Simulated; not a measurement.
{"material": "amorphous C₅₇B₃₅Si₈ at 2.946 g/cm³", "nominal_atomic_percent": {"B": 35.0, "C": 57.0, "Si": 8.0}, "how_its_cells_were_made": "Learned potentials (NEPs) cooled 6 melts of about 100 atoms (starting temperature 4200 to 4700 K) at 9.4 to 150 K/ps, at the stated density. Of several coolings of each, the amorphous one of lowest energy was annealed by the learned potential PET-MAD. The amorphous ones were 3 from NEP89 and 3 from the NEP fitted to PBEsol. VASP, in r²SCAN+rVV10 without spin, then relaxed each glass's atoms at 0 K. Springs hindered gas molecules from forming while it was hot. The density is an input. So fast a quench leaves far more dangling bonds than a real film has, and the composition may really crystallise or unmix.", "cell": "Number 1 of 6. One cell's values scatter about the glass's.", "atoms_in_the_cell": {"B": 34, "C": 56, "Si": 8}, "structure": {"method": "A learned potential's quench, last relaxed in r²SCAN+rVV10 by our DFT code.", "cubic_cell_side_angstrom": 8.933, "positions_angstrom": {"B": [[5.81, 5.36, 0.39], [4.01, 3.21, 6.1], [8.79, 5.02, 6.57], [5.54, 8.45, 3.54], [4.46, 8.39, 4.92], [3.76, 4.48, 0.99], [0.54, 8.84, 8.4], [5.54, 7.11, 4.97], [7.44, 6.03, 3.47], [2.15, 4.09, 3.43], [0.89, 5.74, 3.64], [4.46, 2.2, 3.41], [5.77, 2.85, 8.07], [4.21, 8.68, 8.51], [0.49, 2.58, 8.61], [8.69, 6.77, 7.05], [8.38, 1.22, 1.87], [1.21, 8.03, 5.26], [7.8, 3.97, 1.21], [5.72, 0.77, 6.79], [3.85, 3.86, 2.96], [2.46, 4.43, 8.2], [7.07, 8.62, 8.29], [6.95, 7.15, 1.77], [1.4, 4.37, 1.77], [2.89, 6.28, 3.87], [8.06, 8.63, 3.29], [5.06, 5.06, 3.07], [2.52, 1.64, 4.47], [6.46, 2.99, 1.93], [6.95, 2.3, 7.07], [8.19, 3.7, 2.89], [3.04, 0.56, 6.57], [3.14, 2.15, 8.43]], "C": [[6.87, 1.4, 2.07], [1.87, 0.17, 0.1], [7.05, 1.08, 6.0], [4.31, 2.05, 5.06], [8.37, 0.46, 6.38], [0.73, 5.75, 1.17], [8.25, 5.38, 0.89], [0.53, 1.34, 5.89], [4.31, 3.01, 7.66], [8.16, 2.1, 7.93], [7.69, 7.23, 8.43], [6.34, 3.73, 0.4], [8.73, 8.03, 5.85], [8.46, 4.92, 3.87], [4.33, 7.0, 1.73], [0.3, 0.59, 3.04], [1.87, 7.75, 2.15], [5.58, 7.77, 2.1], [1.8, 0.59, 5.58], [5.99, 5.76, 4.07], [4.71, 5.56, 1.61], [3.23, 7.3, 2.79], [0.67, 6.75, 2.41], [4.45, 0.73, 5.88], [2.93, 0.69, 3.23], [5.39, 3.44, 2.99], [2.28, 5.97, 8.06], [0.24, 7.39, 8.35], [7.04, 1.6, 4.61], [3.92, 1.35, 2.19], [7.2, 6.21, 0.41], [0.27, 3.3, 1.73], [2.82, 3.56, 1.79], [5.64, 0.17, 8.29], [8.17, 7.23, 2.69], [3.64, 7.46, 0.42], [3.49, 4.9, 4.09], [4.74, 5.57, 8.08], [2.18, 7.74, 0.69], [1.32, 6.64, 0.07], [6.74, 0.62, 3.5], [3.62, 6.43, 8.37], [1.8, 3.08, 7.98], [2.99, 2.12, 1.22], [1.67, 0.3, 2.51], [7.87, 5.1, 5.26], [0.51, 1.97, 1.09], [1.72, 6.64, 4.79], [3.95, 4.28, 8.34], [6.4, 4.75, 5.26], [8.29, 0.63, 7.9], [1.78, 1.2, 1.25], [3.66, 8.43, 3.7], [1.64, 2.98, 4.38], [3.0, 0.56, 8.09], [3.57, 4.63, 5.58]], "Si": [[7.69, 3.93, 7.94], [1.13, 3.13, 6.22], [1.91, 5.56, 6.24], [7.35, 6.98, 5.56], [0.04, 2.01, 4.16], [5.98, 3.05, 4.69], [5.05, 5.65, 6.23], [5.45, 0.53, 1.32]]}}, "density": {"method": "It's an input.", "g_per_cm3": 2.95}, "pressure": {"method": "The static pressure at that density, in r²SCAN+rVV10 by our DFT code.", "known_error": "It was within 1.5 GPa of VASP's in 19 films. It depends on the quench, and isn't a prediction of a deposited film's stress.", "caution": "Some of these results are doubtful; see the notes after them.", "gpa": 15.8, "notes_on_the_results": {"caution": ["At this density the quenched network is strongly compressed, so the values below aren't those of a film that is free of stress."]}}, "thermal_conductivity": {"method": "Calculated by the harmonic theory of Allen and Feldman, in r²SCAN+rVV10 without spin, by our plane-wave PAW DFT code. That relaxed the cell's atoms again at its volume, to 0.003 eV/Å, and found its force constants by perturbation theory, at 500 eV and the k-point (¼, ¼, ¼). They were interpolated to 4×4×4 wavevectors, with the long-ranged forces of the Born charges. A mode's diffusivity sums its couplings to the others by the heat flux, and we gave that sum's delta function a Gaussian's standard deviation of 2.5 meV, which is four spacings of the lower half of the modes. The modes have Bose–Einstein statistics, and the structure is frozen at every temperature. Anharmonicity, the long free paths of sound waves, any electrons' heat and a film's interfaces are left out.", "known_error": "It failed its check, and can read far too low. For 17 films of silicon nitride, silicon and carbon at room temperature, it gave a median 0.7 of the measured value, and 0.4 to 1.0 for eight in ten. It told them apart no better than one constant does. Hydrogenated silicon came out at a third of the measured value, and a bulk diamond-like carbon at under a tenth. Three carbon films read 0.8 to 1.5 at room temperature, and 0.4 to 0.9 at 100 K.", "cautions": ["Some of these results are doubtful; see the notes after them."], "at_300_k_w_per_m_k": 1.67, "along_x_y_and_z_at_300_k_w_per_m_k": [1.9, 1.62, 1.49], "by_temperature_w_per_m_k": {"100 K": 0.438, "150 K": 0.8, "200 K": 1.14, "250 K": 1.43, "300 K": 1.67, "400 K": 2.01, "500 K": 2.23, "600 K": 2.37}, "notes_on_the_results": {"cautions": ["In this cell, halving or doubling the Gaussian changes the value at 300 K by 11%.", "In this cell, halving or doubling the Gaussian changes the value at 100 K by 34%."]}}, "dielectric_response": {"method": "Perturbation theory in r²SCAN+rVV10 by our DFT code, on a shifted 2×2×2 mesh, with the ions' part from the harmonic modes at Γ. One soft mode can dominate that part in a cell.", "known_error": "These weren't checked against measurements, and defect levels in a quenched cell's gap can inflate them. In 16 cells the electronic constant was a median 7% above that of a method in VASP, and the static one 11%.", "electronic_dielectric_constant": 16.6, "static_dielectric_constant": 22.1, "mean_born_charges_e": {"B": 1.1, "C": -1.03, "Si": 2.53}}, "run_times": ["r²SCAN+rVV10 relaxation, perturbation theory with a field and Allen–Feldman sums in our DFT code (98 atoms): 394 s on 16 vCPUs (AMD EPYC)."]}